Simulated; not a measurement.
{"formula": "Cs3Mo4O4(PO4)3", "space_group": "P1", "property": "phonon spectrum", "method": {"name": "harmonic phonons by finite displacements in r²SCAN+U", "program": "Our DFT code for the forces and phonopy 4.13 for the dynamical matrices, with our own scripts for the force constants, their interpolation and the sums", "known_error": "In our tests of r²SCAN on magnetic insulators, mostly with a U, the highest optical frequency at Γ, without any longitudinal shift, was typically 1% from the measured one and at worst 35% (17 crystals), and the entropy, which lacks the spins' part, up to 22% too low (4). Those tests had phonopy's usual interpolation, and not this one, which hasn't been tested against measurement. It's least sure for the softest sound waves, which it can make too stiff or too soft, and so for the displacements, above all in layers, chains or molecules."}, "notes": ["The force constants are from frozen waves at 8 distinct wavevectors, on a superlattice that is at least 15 Å across.", "The LO–TO splitting is from Born charges and ε∞ found by perturbation theory in our DFT code with PBEsol+U, on the crystal as relaxed in PBEsol+U, with a U of 4.38 eV on Mo, so the longitudinal modes and the highest frequency are less sure than the rest.", "The optical frequencies at Γ are without the shift of the longitudinal modes.", "The sums over the modes are given whether or not the crystal survives to each temperature, and leave out anharmonicity, thermal expansion and the spins' part.", "The forces are those of its calculated ferrimagnetic order at 0 K.", "An instability between the calculated wavevectors could be missed, as could a weak one to a uniform strain.", "The Debye temperature is that of a Debye spectrum with the same mean frequency, and can lie far from the usual one, which rests on the sound waves.", "Wavevectors q are in the reciprocal axes of the conventional cell.", "The remaining notes are on the crystal's structure and ground state.", "In r²SCAN+U, our DFT code puts Mo₂O₃, of which our lists have no measured sample, 0.2 eV per Mo below a mixture of Mo and MoO₂, with the metal at its fitted energy. VASP, whose U acts on other orbitals, puts it 0.1 eV above. So the energy of a reaction in which trivalent Mo changes its valence is unsure by a few tenths of an eV per Mo, which can bear on the energy above the hull.", "The gap in r²SCAN+U may be too narrow, but a U on Mo or W can also open a gap in a crystal that is really a metal.", "r²SCAN+U can choose the wrong magnetic order, or give one to a crystal that really has none.", "With a U, an order of the d orbitals can distort a crystal far more than it really does."], "caution": "Some of these results are doubtful; see the notes after them.", "structure": {"cell": {"a": 7.985, "b": 8.007, "c": 8.03, "alpha": 90.59, "beta": 91.02, "gamma": 91.09}, "sites": [["Cs", "1a", 0, 0, 0], ["Cs", "1a", 0.0137, 0.496, 0.4864], ["Cs", "1a", 0.5034, 0.9932, 0.4925], ["Mo", "1a", 0.371, 0.6316, 0.8709], ["Mo", "1a", 0.3743, 0.3668, 0.1326], ["Mo", "1a", 0.6385, 0.3639, 0.8665], ["Mo", "1a", 0.6432, 0.6349, 0.1415], ["P", "1a", 0.0066, 0.497, 0.9975], ["P", "1a", 0.5067, 0.9979, 0.0012], ["P", "1a", 0.5089, 0.498, 0.5038], ["O", "1a", 0.1074, 0.3793, 0.1092], ["O", "1a", 0.1162, 0.6027, 0.877], ["O", "1a", 0.3826, 0.6283, 0.1232], ["O", "1a", 0.3868, 0.0998, 0.1078], ["O", "1a", 0.3892, 0.3792, 0.8686], ["O", "1a", 0.3943, 0.6106, 0.6074], ["O", "1a", 0.3935, 0.884, 0.8834], ["O", "1a", 0.3948, 0.381, 0.3962], ["O", "1a", 0.6168, 0.1015, 0.8823], ["O", "1a", 0.6204, 0.3808, 0.6118], ["O", "1a", 0.6201, 0.6206, 0.8806], ["O", "1a", 0.6247, 0.9008, 0.1169], ["O", "1a", 0.6295, 0.6108, 0.4062], ["O", "1a", 0.6372, 0.3738, 0.1117], ["O", "1a", 0.8951, 0.3833, 0.8803], ["O", "1a", 0.9107, 0.6186, 0.1071]], "relaxed_in": "r²SCAN+U (U = 2.7 eV on Mo)", "starting_structure": "a calculated one from the Open Quantum Materials Database"}, "values": {"has_imaginary_modes": false, "highest_frequency_cm-1": 1096, "optical_frequencies_at_gamma_cm-1": [35, 36, 37, 42, 43, 44, 53, 53, 56, 109, 111, 112, 116, 134, 141, 145, 146, 152, 156, 161, 178, 186, 190, 197, 230, 237, 249, 267, 271, 275, 279, 301, 308, 361, 367, 371, 386, 393, 398, 433, 443, 450, 456, 464, 473, 484, 487, 488, 501, 509, 513, 522, 545, 551, 556, 578, 585, 605, 607, 613, 618, 621, 622, 889, 914, 945, 954, 967, 977, 1000, 1009, 1023, 1031, 1040, 1064], "highest_longitudinal_frequency_at_gamma_cm-1": 1078, "frequencies_at_zone_boundary_cm-1": {"q = (0, 1/2, 1/2)": [26, 35, 38, 42, 43, 43, 46, 47, 49, 55, 64, 86, 91, 106, 108, 119, 129, 141, 143, 152, 152, 162, 170, 176, 177, 181, 193, 199, 219, 245, 267, 278, 286, 289, 292, 303, 362, 375, 388, 390, 392, 404, 427, 440, 454, 462, 463, 478, 480, 483, 491, 507, 512, 523, 529, 541, 551, 557, 585, 594, 607, 613, 619, 619, 625, 635, 897, 926, 945, 954, 969, 977, 1009, 1022, 1028, 1042, 1065, 1071], "q = (1/2, 0, 1/2)": [27, 34, 39, 41, 42, 44, 46, 48, 51, 54, 64, 86, 93, 105, 108, 119, 133, 137, 146, 150, 155, 165, 169, 173, 178, 186, 186, 198, 218, 246, 263, 277, 285, 289, 299, 302, 369, 371, 386, 389, 393, 407, 426, 439, 454, 457, 464, 479, 480, 483, 491, 503, 510, 522, 534, 544, 549, 558, 587, 598, 609, 612, 619, 621, 626, 635, 895, 924, 948, 959, 966, 980, 1012, 1018, 1030, 1037, 1059, 1079], "q = (1/2, 1/2, 0)": [27, 34, 39, 41, 42, 44, 45, 48, 52, 55, 66, 90, 92, 107, 108, 122, 124, 147, 149, 151, 155, 159, 167, 173, 179, 185, 191, 198, 207, 246, 270, 280, 283, 293, 296, 305, 365, 371, 385, 389, 392, 408, 431, 439, 447, 459, 465, 479, 481, 483, 493, 507, 516, 526, 532, 539, 544, 561, 581, 599, 609, 611, 619, 623, 626, 634, 891, 925, 951, 958, 973, 982, 1003, 1022, 1030, 1033, 1050, 1088], "q = (0, 0, 1/2)": [28, 30, 35, 36, 37, 42, 45, 46, 55, 56, 58, 87, 89, 99, 107, 122, 132, 136, 143, 153, 155, 160, 168, 172, 181, 186, 188, 203, 243, 252, 265, 272, 280, 284, 299, 302, 362, 370, 387, 390, 393, 406, 432, 440, 455, 459, 464, 477, 484, 485, 489, 497, 510, 513, 535, 549, 551, 553, 584, 594, 608, 609, 615, 620, 624, 626, 890, 921, 951, 955, 967, 990, 1007, 1023, 1029, 1046, 1048, 1063], "q = (1/2, 0, 0)": [28, 29, 35, 36, 36, 44, 45, 47, 54, 55, 58, 86, 89, 102, 117, 127, 131, 136, 142, 151, 155, 161, 171, 173, 180, 189, 192, 197, 238, 240, 266, 273, 282, 288, 298, 308, 365, 371, 386, 387, 396, 408, 433, 439, 448, 455, 467, 480, 483, 484, 493, 497, 511, 519, 535, 546, 549, 558, 580, 600, 608, 610, 618, 619, 624, 625, 901, 926, 951, 966, 970, 976, 997, 1019, 1024, 1033, 1063, 1072], "q = (0, 1/2, 0)": [29, 30, 35, 36, 37, 43, 44, 47, 55, 57, 58, 86, 88, 101, 118, 127, 131, 134, 138, 150, 156, 160, 163, 170, 186, 193, 196, 200, 238, 240, 268, 275, 283, 289, 295, 307, 361, 367, 385, 391, 395, 406, 432, 443, 448, 458, 466, 473, 485, 487, 499, 501, 510, 518, 533, 541, 552, 556, 578, 590, 609, 611, 616, 619, 623, 626, 903, 925, 945, 955, 974, 977, 1000, 1022, 1029, 1035, 1061, 1068], "q = (1/2, 1/2, 1/2)": [30, 30, 36, 38, 40, 46, 48, 50, 51, 52, 55, 58, 103, 114, 126, 127, 131, 136, 145, 153, 156, 161, 163, 175, 179, 183, 188, 197, 202, 233, 273, 279, 286, 292, 294, 303, 370, 374, 386, 387, 389, 409, 424, 439, 454, 460, 463, 475, 478, 478, 498, 506, 517, 522, 536, 538, 542, 562, 587, 602, 606, 611, 615, 631, 633, 637, 891, 920, 949, 957, 970, 977, 1007, 1026, 1032, 1037, 1052, 1096]}, "dispersion_cm-1": {"(ζ, 0, 0)": {"ζ = 0": [0, 0, 0, 36, 36, 38, 43, 43, 45, 53, 54, 64, 110, 111, 113, 117, 136, 141, 145, 149, 152, 156, 162, 179, 186, 191, 197, 231, 237, 249, 268, 271, 275, 280, 302, 309, 365, 371, 385, 391, 393, 401, 433, 443, 450, 457, 465, 474, 484, 487, 493, 508, 513, 522, 530, 545, 552, 556, 579, 597, 606, 609, 613, 618, 621, 622, 904, 927, 951, 963, 967, 978, 1001, 1009, 1023, 1037, 1063, 1069], "ζ = 1/4*": [19, 19, 34, 36, 37, 43, 44, 45, 51, 54, 54, 75, 99, 102, 115, 122, 134, 139, 143, 149, 152, 159, 163, 178, 183, 191, 195, 219, 235, 245, 266, 273, 278, 285, 300, 309, 365, 371, 386, 389, 396, 404, 433, 441, 449, 456, 466, 476, 484, 487, 493, 502, 512, 520, 534, 544, 550, 558, 579, 599, 607, 609, 616, 618, 623, 623, 902, 927, 951, 965, 968, 977, 998, 1014, 1024, 1035, 1063, 1071], "ζ = 1/2": [28, 29, 35, 36, 36, 44, 45, 47, 54, 55, 58, 86, 89, 102, 117, 127, 131, 136, 142, 151, 155, 161, 171, 173, 180, 189, 192, 197, 238, 240, 266, 273, 282, 288, 298, 308, 365, 371, 386, 387, 396, 408, 433, 439, 448, 455, 467, 480, 483, 484, 493, 497, 511, 519, 535, 546, 549, 558, 580, 600, 608, 610, 618, 619, 624, 625, 901, 926, 951, 966, 970, 976, 997, 1019, 1024, 1033, 1063, 1072]}, "(0, ζ, 0)": {"ζ = 0": [0, 0, 0, 36, 36, 37, 43, 43, 45, 53, 55, 64, 109, 112, 114, 120, 135, 141, 145, 146, 152, 156, 161, 179, 186, 190, 197, 231, 237, 250, 267, 271, 275, 279, 301, 309, 361, 368, 386, 390, 395, 398, 433, 443, 450, 461, 465, 473, 487, 488, 501, 507, 513, 521, 523, 545, 552, 556, 578, 587, 606, 609, 614, 619, 621, 622, 904, 925, 946, 956, 974, 978, 1001, 1013, 1030, 1038, 1058, 1068], "ζ = 1/4*": [18, 19, 33, 36, 37, 43, 44, 45, 50, 54, 55, 75, 101, 102, 116, 125, 133, 135, 140, 148, 153, 158, 161, 178, 184, 190, 199, 223, 236, 242, 267, 274, 278, 283, 299, 308, 361, 367, 385, 390, 395, 402, 433, 443, 449, 459, 465, 473, 486, 487, 501, 502, 512, 519, 529, 542, 552, 556, 578, 588, 608, 610, 615, 619, 622, 624, 903, 925, 946, 956, 974, 977, 1000, 1017, 1030, 1037, 1060, 1068], "ζ = 1/2": [29, 30, 35, 36, 37, 43, 44, 47, 55, 57, 58, 86, 88, 101, 118, 127, 131, 134, 138, 150, 156, 160, 163, 170, 186, 193, 196, 200, 238, 240, 268, 275, 283, 289, 295, 307, 361, 367, 385, 391, 395, 406, 432, 443, 448, 458, 466, 473, 485, 487, 499, 501, 510, 518, 533, 541, 552, 556, 578, 590, 609, 611, 616, 619, 623, 626, 903, 925, 945, 955, 974, 977, 1000, 1022, 1029, 1035, 1061, 1068]}, "(0, 0, ζ)": {"ζ = 0": [0, 0, 0, 35, 37, 37, 43, 43, 44, 53, 56, 64, 109, 111, 112, 117, 135, 141, 145, 148, 152, 156, 161, 178, 186, 190, 197, 230, 237, 249, 267, 271, 275, 279, 301, 309, 362, 370, 385, 389, 393, 398, 433, 443, 454, 460, 466, 474, 484, 487, 492, 508, 509, 515, 533, 546, 551, 556, 583, 590, 606, 608, 613, 618, 621, 624, 891, 920, 952, 955, 967, 991, 1004, 1023, 1030, 1037, 1052, 1064], "ζ = 1/4*": [18, 19, 33, 36, 38, 43, 43, 45, 48, 53, 56, 75, 100, 104, 110, 117, 134, 137, 143, 151, 154, 156, 163, 175, 184, 188, 197, 217, 241, 251, 266, 272, 278, 280, 300, 306, 362, 370, 386, 390, 394, 401, 433, 441, 455, 460, 465, 475, 484, 487, 491, 502, 510, 514, 535, 547, 551, 555, 584, 592, 607, 608, 614, 619, 622, 625, 891, 921, 952, 955, 967, 991, 1005, 1023, 1030, 1041, 1051, 1064], "ζ = 1/2": [28, 30, 35, 36, 37, 42, 45, 46, 55, 56, 58, 87, 89, 99, 107, 122, 132, 136, 143, 153, 155, 160, 168, 172, 181, 186, 188, 203, 243, 252, 265, 272, 280, 284, 299, 302, 362, 370, 387, 390, 393, 406, 432, 440, 455, 459, 464, 477, 484, 485, 489, 497, 510, 513, 535, 549, 551, 553, 584, 594, 608, 609, 615, 620, 624, 626, 890, 921, 951, 955, 967, 990, 1007, 1023, 1029, 1046, 1048, 1063]}}, "density_of_states": {"bin_width_cm-1": 100, "percent_of_modes": [17, 18, 10, 8, 13, 11, 8, 0, 1, 7, 8]}, "mean_frequency_cm-1": 412, "mean_frequency_by_element_cm-1": {"Cs": 43, "Mo": 228, "P": 625, "O": 488}, "debye_temperature_of_the_mean_frequency_K": 791, "widest_gap_cm-1": 252, "branch_groups": [{"branches": 30, "range_cm-1": [0, 252], "kinetic_energy_percent": {"O": 35, "Cs": 30, "Mo": 28}}, {"branches": 6, "range_cm-1": [263, 309], "kinetic_energy_percent": {"O": 73, "Mo": 24}}, {"branches": 2, "range_cm-1": [361, 375], "kinetic_energy_percent": {"O": 57, "P": 23, "Mo": 20}}, {"branches": 4, "range_cm-1": [385, 409], "kinetic_energy_percent": {"O": 84}}, {"branches": 5, "range_cm-1": [424, 467], "kinetic_energy_percent": {"O": 92}}, {"branches": 11, "range_cm-1": [473, 562], "kinetic_energy_percent": {"O": 88}}, {"branches": 8, "range_cm-1": [578, 637], "kinetic_energy_percent": {"O": 78, "P": 18}}, {"branches": 12, "range_cm-1": [889, 1096], "kinetic_energy_percent": {"O": 68, "P": 31}}], "zero_point_energy_meV_per_atom": 76.7, "vibrational_free_energy_meV_per_atom": {"50 K": 76, "100 K": 73, "200 K": 60, "298 K": 41, "600 K": -53, "1000 K": -230}, "vibrational_entropy_J_per_K_mol_atoms": {"50 K": 3.6, "100 K": 8.2, "200 K": 15.9, "298 K": 22.2, "600 K": 36.4, "1000 K": 48.2}, "isochoric_heat_capacity_J_per_K_mol_atoms": {"50 K": 4.8, "100 K": 8.5, "200 K": 14.1, "298 K": 17.7, "600 K": 22.3, "1000 K": 23.9}, "isochoric_specific_heat_at_298_K_J_per_g_K": 0.406, "mean_on_site_force_constant_N_per_m": {"Cs": 17, "Mo": 409, "P": 951, "O": 296}, "rms_displacement_along_one_axis_at_298_K_Å": {"Cs": 0.185, "Mo": 0.079, "P": 0.093, "O": 0.107}, "rms_displacement_along_one_axis_at_0_K_Å": {"Cs": 0.056, "Mo": 0.034, "P": 0.044, "O": 0.059}, "rms_displacement_by_axis_at_298_K_Å": {"Cs": {"a": 0.183, "b": 0.185, "c": 0.188}, "Mo": {"a": 0.078, "b": 0.08, "c": 0.078}, "P": {"a": 0.092, "b": 0.093, "c": 0.094}, "O": {"a": 0.107, "b": 0.108, "c": 0.108}}}, "ground_state": {"method": "r²SCAN+U", "program": "our DFT code", "energy_above_hull_meV_per_atom": 21, "magnetic_order": "ferrimagnetic", "kind_of_order_is_decided_in_this_method": false}, "notes_on_the_results": {"notes": ["For the interpolation, each force constant, apart from the dipoles' part, which is summed by Ewald's method, is shared among its pair's periodic images, with weights that fall as the seventh power of their distance, and the shares are then adjusted to meet Born and Huang's conditions of rotational invariance and zero stress. That leaves the modes at the superlattice's own wavevectors as they were calculated.", "The zone's boundary is listed only where a wave doubles the cell. The softest mode there has 82% of its kinetic energy on Cs. Cs moves furthest.", "Its d or f orbitals are ordered, and how its modes split depends on which of their states the search found.", "The dispersion's lines are in the reciprocal axes of the conventional cell, and run from Γ up to the wave that doubles the primitive cell. A point with * is interpolated, which is least sure for the lowest branches, and can make a real mode imaginary, or an imaginary one real. At ζ = 0 the longitudinal modes have their shift for that direction.", "The remaining notes are on the crystal's structure and ground state.", "The crystal's relaxation began in space group P-43m with 26 atoms in the primitive cell, and didn't keep that symmetry.", "Against the structure on which the magnetic orders were first compared, the lowest one's relaxation shifts atoms by up to 0.08 Å.", "A U works against bonds between atoms of Mo or W, and favours moments in their place. In this crystal, atoms of Mo or W have moments, and their polyhedra share edges or faces. Not all such neighbours really bond. But if these do, their moments, their couplings and the gap may be false, and a form with shorter bonds may be more stable. An oxide may also seem much more stable than it is: of 36 with such moments, the U lowered the energy above the hull in 28, and by over 100 meV per atom in 11."]}, "run_times": {"this_property": ["Our DFT code, r²SCAN+U single point, 703 runs (spin-polarised): from 44 s (26 atoms, 4×4×4 k-mesh) to 7.3 min (52 atoms, 32 k-points) on 16 vCPUs, summing to 36 h.", "Our DFT code, PBEsol+U single point, 2 runs (26 atoms, 16 k-points, spin-polarised): 52 to 73 s each on 4 vCPUs (Intel Xeon).", "Our DFT code, PBEsol+U search for the lowest filling of the orbitals (26 atoms, 8 k-points, spin-polarised, light settings): 3.9 min on 4 vCPUs (Intel Xeon).", "Our DFT code, PBEsol+U relaxation, 2 runs (26 atoms, spin-polarised): 56 s (90 k-points, 2 steps) and 83 s (16 k-points, 13 steps) on 16 vCPUs.", "Our DFT code, PBEsol+U single point with band energies, 2 runs (26 atoms, 90 k-points, spin-polarised): 57 s (bands at 60 k-points) and 85 s (bands at 94 k-points) on 16 vCPUs (AMD EPYC).", "Our DFT code, PBEsol+U DFPT permittivity and Born charges with their ground state (26 atoms, 48 k-points, further k-points of its own for the field's response, spin-polarised): 3.0 min on 16 vCPUs (AMD EPYC).", "phonopy, phonon spectrum and thermal properties from given force constants (26 atoms): 11 s on 4 vCPUs (AMD EPYC).", "phonopy, phonon spectrum and thermal properties from given force constants (26 atoms): 83 s on 1 vCPU (Intel Xeon).", "phonopy, phonon density of states from given force constants (26 atoms): 22 s on 1 vCPU (Intel Xeon).", "phonopy, phonon dispersion from given force constants (26 atoms): 1 s on 1 vCPU (Intel Xeon).", "Together these used 584 vCPU-hours."]}}